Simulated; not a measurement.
{"formula": "SbSeCl9", "space_group": "P2_1/m", "property": "orbital make-up of the electronic states", "method": {"name": "r²SCAN+rVV10, with Löwdin's projections of the states", "program": "our DFT code", "known_error": "In our tests on 61 crystals, our DFT code and VASP agreed within 0.05 eV on a centre and 1 point on a share nine times in ten, but another choice of orbitals often changes a share by 10 to 60% of itself, and typically moves a centre by 0.1 eV, or by 0.3 for an early metal's d and 0.7 for a metal's p."}, "notes": ["Our DFT code projects the states on free atoms' orbitals, made orthogonal by Löwdin's method, and our own script averages over energy, so counts and shares are approximate.", "A shell's centre is the mean energy of the middle 80% of its filled states, over all its element's atoms, and its marks are the means around their 10% and 90% points. Its count includes its share of the bonds, so a formally empty shell has one too.", "Energies are from the valence-band top, and states are counted down to −17 eV. A shell may have gaps between its marks, so its centre is a mean and needn't be a level. Weight in a distant band can pull a mark far out, and the centre too.", "The shares of the highest filled and the lowest empty state are means over any states that are degenerate with them. Those within 0.3 eV can differ, since a flatter band nearby can outweigh that state.", "The rest of the states lies in shells that aren't named, such as most elements' outer s, or in no orbital, as between the atoms.", "These states are calculated without spin–orbit coupling, which would split Sb 5p and Se 4p.", "The remaining notes are on the crystal's structure and ground state.", "Only estimates put some other structures of this formula higher, so one may still be lower. They rest on stored DFT results in our DFT code's r²SCAN+D4, shifted by a fit to the scale of our DFT code's r²SCAN+rVV10. Only the shift depends on structures that a learned potential relaxed.", "In a crystal of molecules, the gap in r²SCAN+rVV10 was typically 35 to 45% narrower than by G₀W₀ in our tests."], "structure": {"cell": {"a": 9.247, "b": 10.643, "c": 12.333, "beta": 102.84}, "sites": [["Sb", "2e", 0.0226, 0.25, 0.3793], ["Sb", "2e", 0.6601, 0.25, 0.825], ["Se", "2e", 0.0637, 0.25, 0.8823], ["Se", "2e", 0.6205, 0.25, 0.3187], ["Cl", "2e", 0.1562, 0.25, 0.2376], ["Cl", "2e", 0.1756, 0.25, 0.7465], ["Cl", "2e", 0.5061, 0.25, 0.6452], ["Cl", "2e", 0.503, 0.25, 0.1457], ["Cl", "2e", 0.832, 0.25, 0.0066], ["Cl", "2e", 0.8601, 0.25, 0.5109], ["Cl", "4f", 0.1455, 0.5922, 0.7252], ["Cl", "4f", 0.1674, 0.0906, 0.4809], ["Cl", "4f", 0.1777, 0.0949, 0.9785], ["Cl", "4f", 0.1816, 0.5916, 0.2314], ["Cl", "4f", 0.4775, 0.5896, 0.1121], ["Cl", "4f", 0.4923, 0.5946, 0.6224]], "relaxed_in": "r²SCAN+rVV10", "starting_structure": "a calculated one from the Materials Project"}, "values": {"filled_shells": {"Sb 5s": {"electrons_per_atom": 1.3, "centre_eV": -10.14, "lower_mark_eV": -15.4, "upper_mark_eV": -7.8}, "Sb 5p": {"electrons_per_atom": 2.2, "centre_eV": null, "lower_mark_eV": null, "upper_mark_eV": -3.7}, "Se 4p": {"electrons_per_atom": 3.0, "centre_eV": null, "lower_mark_eV": null, "upper_mark_eV": -3.8}, "Cl 3p": {"electrons_per_atom": 5.3, "centre_eV": -1.7, "lower_mark_eV": -4.6, "upper_mark_eV": -0.4}}, "shares_within_0.3_eV_of_the_valence_band_top_percent": {"Cl 3p": 99, "the rest": 1}, "shares_within_0.3_eV_of_the_conduction_band_bottom_percent": {"Cl 3p": 62, "Sb 5s": 32, "Se 4p": 2, "Sb 5p": 1, "the rest": 4}, "shares_of_the_highest_filled_state_percent": {"Cl 3p": 100}, "shares_of_the_lowest_empty_state_percent": {"Cl 3p": 62, "Sb 5s": 31, "Se 4p": 2, "the rest": 4}}, "ground_state": {"method": "r²SCAN+rVV10", "program": "our DFT code", "energy_above_hull_meV_per_atom": 0, "magnetic_order": "none"}, "notes_on_the_results": {"notes": ["Part of Sb 5p lies far down, among the s bands, which pull its lower mark down to −14.2 eV, and can pull its centre too, which comes out at −7.09 eV, so neither is given as a value.", "Part of Se 4p lies far down, among the s bands, which pull its lower mark down to −14.5 eV, and can pull its centre too, which comes out at −6.15 eV, so neither is given as a value."]}, "run_times": {"this_property": ["Our DFT code, r²SCAN+rVV10 single point with density of states (44 atoms, 3×3×3 k-mesh, 180-point k-mesh for the density of states): 5.1 min on 16 vCPUs (Intel Xeon)."]}}